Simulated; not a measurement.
{"formula": "Ba3Pt2As4", "space_group": "C2/m", "property": "band gap", "method": {"name": "HSE06, without phonons or spin–orbit coupling, but for the values that name the coupling", "program": "dft", "known_error": "In our tests HSE06 closed several narrow gaps, of up to 0.3 eV, and an optical one of 0.75 eV. A zero can also be false where the real crystal has a lower symmetry."}, "values": {"band_gap_eV": 0.0, "band_gap_with_spin_orbit_eV": 0.0}, "structure": {"cell": {"a": 12.065, "b": 4.421, "c": 8.847, "beta": 95.14}, "sites": [["Ba", "2a", 0, 0, 0], ["Ba", "4i", 0.3342, 0, 0.3345], ["Pt", "4i", 0.3838, 0, 0.7116], ["As", "4i", 0.0491, 0, 0.3736], ["As", "4i", 0.2926, 0, 0.9468]], "relaxed_in": "r²SCAN+rVV10", "starting_structure": "a calculated one from the Alexandria database"}, "ground_state": {"method": "r²SCAN+rVV10", "program": "dft", "energy_above_hull_meV_per_atom": 20, "band_gap_eV": 0.0, "band_gap_with_spin_orbit_eV": 0.0, "magnetic_order": "none"}, "notes_on_the_results": {"notes": ["When HSE06 is made self-consistent with spin–orbit coupling, there is still no gap."]}, "run_times": {"this_property": ["HSE06 single point with band energies (9 atoms, 60 k-points, bands at 10 k-points): 24 s on 16 vCPUs (AMD EPYC).", "r²SCAN+SOC single point with band energies (9 atoms, 120 k-points, with a search for the band edges over many further k-points): 31 s on 16 vCPUs (AMD EPYC).", "HSE06+SOC single point with band energies (9 atoms, 60 k-points, bands at 4 k-points): 1.9 min on 32 vCPUs (AMD EPYC).", "r²SCAN single point (9 atoms, 50 k-points): 9 s on 4 vCPUs (AMD EPYC).", "r²SCAN single point (9 atoms, 384 k-points): 11 s on 16 vCPUs (AMD EPYC).", "r²SCAN single point with band energies (9 atoms, 200 k-points, bands at 264 k-points): 18 s on 16 vCPUs (AMD EPYC).", "Together these used 84 vCPU-minutes."]}}